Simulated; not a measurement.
{"formula": "C18H16N2S2", "space_group": "P2_1/c", "property": "band gap", "method": {"name": "HSE06, without phonons or spin–orbit coupling, but for the values that name the coupling", "program": "dft", "known_error": "In our tests on crystals of molecules or rare-gas atoms, HSE06's gap was 2 to 4.6 eV narrower than our G₀W₀'s and 3.8 narrower than one measured band gap, though 0.3 above one edge of absorption."}, "notes": ["HSE06's band edges were sought on its k-mesh, at points where the ground state's bands lie at or near their edges, and where its own levels pointed to a narrower gap. So a place that symmetry doesn't fix is usually taken from those bands, and is only rough.", "Coordinates of k are in the reciprocal axes of the conventional cell."], "values": {"band_gap_eV": 4.19, "gap_type": "indirect", "valence_top_at": "zone-boundary point k = (0.5, 0.5, 0)", "conduction_bottom_at": "near k = (0, 0.42, 0)", "least_direct_gap_eV": 4.25, "least_direct_gap_at": "zone-boundary point k = (0.5, 0.5, 0)", "band_gap_with_spin_orbit_eV": 4.19}, "structure": {"cell": {"a": 6.984, "b": 6.022, "c": 17.386, "beta": 93.03}, "sites": [["C", "4e", 0.0193, 0.1291, 0.3543], ["C", "4e", 0.092, 0.5836, 0.869], ["C", "4e", 0.1125, 0.2655, 0.3038], ["C", "4e", 0.259, 0.6444, 0.8331], ["C", "4e", 0.2531, 0.1673, 0.5642], ["C", "4e", 0.3419, 0.4939, 0.7845], ["C", "4e", 0.3784, 0.1595, 0.0307], ["C", "4e", 0.4244, 0.5351, 0.5711], ["C", "4e", 0.4549, 0.1921, 0.9591], ["H", "4e", 0.0563, 0.0692, 0.7919], ["H", "4e", 0.1051, 0.6914, 0.1182], ["H", "4e", 0.2494, 0.0173, 0.529], ["H", "4e", 0.3023, 0.1276, 0.6234], ["H", "4e", 0.3226, 0.693, 0.3425], ["H", "4e", 0.3669, 0.5619, 0.6272], ["H", "4e", 0.4192, 0.1581, 0.4269], ["H", "4e", 0.473, 0.5405, 0.7574], ["N", "4e", 0.2706, 0.2087, 0.2685], ["S", "4e", 0.0099, 0.2243, 0.07]], "relaxed_in": "r²SCAN+rVV10", "starting_structure": "a measured one from the Crystallography Open Database"}, "ground_state": {"method": "r²SCAN+rVV10", "program": "dft", "energy_above_hull_meV_per_atom": 191, "band_gap_eV": 3.41, "magnetic_order": "none"}, "notes_on_the_results": {"notes": ["Spin–orbit coupling doesn't change the gap in r²SCAN on this structure, and so is taken not to change HSE06's.", "The remaining notes are on the crystal's structure and ground state.", "Its volume ends 8% smaller than in the measured structure from which it began. The calculation leaves out thermal and zero-point expansion."]}, "run_times": {"this_property": ["HSE06 single point with band energies (76 atoms, 9 k-points, bands at 8 k-points): 33 s on 16 vCPUs (AMD EPYC).", "r²SCAN single point, 2 runs (76 atoms): 7 s (18 k-points) and 47 s (60 k-points) on 16 vCPUs.", "r²SCAN single point with band energies, 5 runs (76 atoms, 18 k-points): from 10 s (bands at 8 k-points) to 43 s (bands at 6 k-points) on 16 vCPUs, summing to 2.2 min.", "r²SCAN+SOC single point with band energies (76 atoms, 18 k-points, with a search for the band edges over many further k-points): 22 s on 16 vCPUs (AMD EPYC).", "Together these used 65 vCPU-minutes.", "Of these, the runs added for a study of the band edges with spin–orbit coupling (methods run: r²SCAN, r²SCAN+SOC) used 56 vCPU-minutes.", "A calculation may also rest on runs that weren't added for it."]}}